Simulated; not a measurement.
{"defect": "a dangling bond on Ga, backed by two As and one O", "passivant": "Ge in place of the Ga", "place": "0.4 Å into the In₀.₅Ga₀.₅As from interface 1, the upper cation-terminated (001) face of In₀.₅Ga₀.₅As under Al₂O₃", "stack": "Al₂O₃ on cation-terminated In₀.₅Ga₀.₅As(001)", "series": ["one dangling bond's passivants (at H114, a dangling bond on Ga, backed by two As and one O) in a stack of Al₂O₃ on cation-terminated In₀.₅Ga₀.₅As(001), by the passivant", "Ge in place of the Ga on the dangling bonds in a stack of Al₂O₃ on cation-terminated In₀.₅Ga₀.₅As(001)"], "model": "The clean cell has 262 atoms and is 11.8 × 11.7 Å in the plane. It repeats 19 Å of In₀.₅Ga₀.₅As and 13 Å of amorphous Al₂O₃, with no vacuum. The cell is a periodic stack of 19 Å of In₀.₅Ga₀.₅As(001), at its own r²SCAN lattice in the plane, and 13 Å of amorphous Al₂O₃, of about 3.2 g/cm³. The alloy is ordered, with In and Ga in alternate planes that are normal to the interface. The channel's two faces have 19 In–O, 14 Ga–O and 2 Ga–H bonds. The film has just enough oxygen to close every shell. The learned potentials NEP89 and PET-MAD melted the film and cooled it over about 140 ps, with restraints that kept the faces' chosen bonds, the layers and a small dipole, and kept it from crystallising. It was chosen from several such quenches for a clean gap and a weak field in the channel, in r²SCAN. r²SCAN made and undid 12 defects in it, to let it settle, and relaxed its atoms and its period. A real interface has many local structures, and this is only one model. The disorder of so small a cell leaves a built-in field of about 0.5 V/nm in the film, in HSE06, which shifts its levels with depth.", "method": "Plane-wave PAW DFT in our DFT code, with waves that fade out about a cutoff of 510 eV and end at 561, the one k-point (¼, ¼, ¼) and 0.01 eV of Gaussian smearing. The meta-GGA r²SCAN and the screened hybrid HSE06 each relaxed all the atoms, at a fixed lattice. The learned potential PET-MAD, which knows no charge, relaxed 10 starts of the bare defect and 15 with the passivant, and proposed their forms. Rough neutral single points, and then the relaxed states' orbitals, suggested which charges could be stable with the Fermi level between about -1.6 and 2.5 eV on HSE06's scale below. No charge past ±4 was tried, nor past ±2 in a cell that differs from the clean one only by an O atom or an added H. r²SCAN relaxed the likeliest forms, and any that were built by rule, with the charge +1, 0 or −1 when bare and +2, +1, 0, −1 or −2 with the passivant. HSE06 relaxed the lowest of them, and further starts. Each charge's lowest state was then solved again with a free spin and a search for lower electronic states. A charge counts only if it stays at the defect, and its periodic images are removed by this study's own solution of Komsa and Pasquarello's model for layered dielectrics. The single points are only of the charges that HSE06 holds. So small a cell can't show a shallow level. A layer's band edges are calculated apart, in the same functional on a k-mesh, and lined up by the potential at its inner atoms. They are the bulk material's, and lack a thin layer's confinement, though a monolayer's are those of the lone sheet. A crystal's have r²SCAN's shift from spin–orbit coupling, which nothing else has, and a glass's lie in the tails of its bands. No energy has vibrations or temperature.", "known_errors": "Against 10 measured activation energies of H₂'s reaction with dangling bonds and of the H's loss, with zero-point terms, HSE06 was 0.35 eV off on average (16% of their size). That missed our marks, but beat predicting no change between like cases. The others' mean misses were: HISS 0.36 eV (17%), r²SCAN 0.39 eV (18%). At the Si and Ge of a channel, its barriers counted from H₂ in the gas were on average 0.33 eV too low (21%), and its energies to free an H atom 0.48 eV too high (18%). Some of the measured barriers count from H₂ dissolved in the oxide, which could move that first error by 0.1 eV (6%) either way. Those are all in Si, SiGe, SiC or SiO₂, and no other material's, passivant's or step's energy was checked. r²SCAN's anharmonic X–H stretches were on average 2.6% from 12 measured ones, some of them on free surfaces. That failed our check, as it did no better between like cases than predicting no change. Against 10 measured levels of dangling bonds at Si and SiC under SiO₂, HSE06 was 0.58 eV off on average (28% of the gap). That failed our check, as it did no better between like cases than predicting no change. On Si its +1/0 levels were on average 0.31 eV too low (28%), and its 0/−1 levels 0.13 eV too high (12%). On SiC those of a C adatom over a second-layer C, which may not be the measured centre, were 2.01 eV too high (62%). Against 46 measured levels of main-group defects in bulk crystals, placed in the middle of such stacks' channels, HSE06 gave a value for 43, and was 0.13 eV off on average (7% of the gap). That missed our marks, but beat predicting no change between like cases. Against 24 measured levels of transition metals placed likewise, HSE06 was 0.18 eV off on average (13% of the gap). That passed our check. Against 9 measured levels in insulators, which are less surely assigned, HSE06 gave a value for 7, and was 0.54 eV off on average (8% of the insulator's calculated gap), mostly too low. That missed our marks, but beat predicting no change between like cases. Against 36 measured valence offsets at insulators, HSE06 was 0.73 eV off on average (36% of their size), mostly too low. That missed our marks, but beat predicting no change between like cases. HSE06's isotropic hyperfine couplings were a median of 22% from 9 measured ones. That missed our marks, but beat predicting no change between like cases. This stack's HSE06 barrier for holes from In₀.₅Ga₀.₅As into amorphous Al₂O₃, as a mean over its interfaces, is 0.50 eV (19%) under one laboratory's measurement. This stack's HSE06 barrier for electrons from the valence edge of In₀.₅Ga₀.₅As into amorphous Al₂O₃, as a mean over its interfaces, is 0.08 eV (2%) under the median of 2 laboratories' measurements. A 4×4 k-mesh moved r²SCAN's formation energies of seven defects by up to 0.03 eV (about 1%) in a stack on Si that is 12 Å wide, and a Si vacancy's by 0.18 eV (about 5%) in one of 11 Å. The search for forms had one round unless the method says two, and it can miss a lower one, above all in a glass. After one round, a harder search put some charge over 0.1 eV lower in r²SCAN in 18 of 70 random defects, by 0.55 eV on average (19% of those formation energies) and up to 1.3. After two, a third round did so in 8 of 50 others, by 0.47 eV on average (23% of those formation energies) and up to 1.0. A state with fewer than two unpaired electrons had our DFT code's light search for lower electronic states, and its standard one lowered none of 180 such states. In 139 defects, VASP's r²SCAN levels on the same structures differed by 0.02 eV on average (0.8% of the first layer's HSE06 gap). In 73 cases drawn at random, a wider search from another seed found a passivated form over 0.1 eV lower in r²SCAN for 21, by up to 3.44 eV (74% of its binding energy). In 69 cases, VASP's r²SCAN binding energy on the same structures differed by 0.03 eV on average (0.5%).", "notes": ["Bare: At a level outside the gap of In₀.₅Ga₀.₅As, one of the two charges would in time give its carrier to those bands. It stays at the defect here, since this thin cell's gap is wider or its own atoms hold it.", "With the passivant: None of the other charges that were tried gave HSE06 a deep level in that range. This cell can't show a shallow level."], "conventions": "Edges, levels and orbitals count from each functional's own valence edge of In₀.₅Ga₀.₅As, where that layer comes nearest to the bare defect. A built-in field makes that edge vary with depth, which moves any energy that changes the charge. A binding energy is what it takes to remove the passivant, and a reaction energy is negative where passivation gives energy off. A solid element has its r²SCAN structure, a dense k-mesh, and no spin unless it's Cr, Mn, Fe, Co or Ni. A hybrid's energy for a metal is a doubtful zero, as the program often warned there of an unstable state, and its search lowered Co and Ni by 0.1 to 0.3 eV an atom. An energy at an edge or at mid-gap has the Fermi level there in In₀.₅Ga₀.₅As, and each defect in its lowest held charge. Atoms keep their numbers in the clean stack, added ones follow those, and z runs across the layers. Each near atom is at its periodic image nearest the defect, so a bond may cross the cell's edge. An IAO charge is an atom's charge in our DFT code's intrinsic atomic orbitals.", "band_edges_eV": {"HSE06": {"In₀.₅Ga₀.₅As": {"valence": 0.0, "conduction": 0.52}, "amorphous Al₂O₃": {"valence": -2.36, "conduction": 3.07}}, "HISS": {"In₀.₅Ga₀.₅As": {"valence": 0.0, "conduction": 0.84}, "amorphous Al₂O₃": {"valence": -2.87, "conduction": 3.64}}, "TASK": {"In₀.₅Ga₀.₅As": {"valence": 0.0, "conduction": 0.83}, "amorphous Al₂O₃": {"valence": -1.9, "conduction": 4.22}}, "r²SCAN": {"In₀.₅Ga₀.₅As": {"valence": 0.0, "conduction": 0.19}, "amorphous Al₂O₃": {"valence": -1.74, "conduction": 2.63}}, "G₀W₀ from HSE06, in the bulk crystal, on HSE06's scale, with no like correction to the defect's levels": {"known_error": "G₀W₀'s edges aren't shown to be better than the hybrids'. It has no vertex terms or vibrations, its gap of Si is 1.41 eV, or 26% over the 1.12 measured at room temperature, and a start from r²SCAN made seven crystals' gaps 6 to 15% narrower.", "In₀.₅Ga₀.₅As": {"valence": -0.53, "conduction": 0.14}}}, "reaction_energy_at_mid-gap_eV": {"exchanging atoms with Ge and α-Ga": {"HSE06": 0.73, "HISS": 0.85, "r²SCAN": 0.64}}, "effect on the gap of In₀.₅Ga₀.₅As": {"bare, it has the charge +1 across the gap, as a fixed charge or an ionised donor; with the passivant, it is neutral across the gap": ["HSE06", "HISS", "r²SCAN"]}, "lowest_held_charges_as_the_Fermi_level_rises_through_that_gap": {"bare": {"HSE06": ["+1"], "HISS": ["+1"], "TASK": ["+1", "0"], "r²SCAN": ["+1"]}, "passivated": {"HSE06": ["0"], "HISS": ["0"], "r²SCAN": ["0"]}}, "charge_transition_levels_eV": {"bare": {"+1/0": {"HSE06": 0.85, "HISS": 1.01, "TASK": 0.64, "r²SCAN": 0.56}, "0/−1": {"HSE06": 0.95, "HISS": 1.18, "TASK": 0.98, "r²SCAN": 0.73}}, "passivated": "No deep level was found."}, "agreement_of_the_functionals": {"all_give_the_reaction_with_the_elements_one_sign": true, "all_give_one_effect_on_the_gap": true}, "bare_at_mid-gap_in_HSE06": [{"charge": "+1", "net_spin_moment_mu_B": 0, "atoms": [{"atom": "Ga102", "bonds_angstrom": {"O108": 1.83, "As94": 2.405, "As93": 2.49}, "bond_angles_degrees": [114.0, 115.5, 127.2], "iao_charge": 0.63, "iao_charge_in_the_clean_stack": 0.43}], "largest_move_of_a_host_atom_angstrom": {"within 5 Å": 0.49, "beyond": 0.04}, "included_correction_for_periodic_images_eV": 0.05}], "passivated_in_HSE06": [{"charge": "0", "net_spin_moment_mu_B": 0, "atoms": [{"atom": "Ge263", "bonds_angstrom": {"O108": 1.912, "As94": 2.565, "As93": 2.749}, "bond_angles_degrees": [96.1, 99.6, 111.8], "iao_charge": 0.48}], "new_bonds_angstrom": {"As93–Ge263": 2.75, "As94–Ge263": 2.57, "O108–Ge263": 1.91}, "largest_move_of_a_host_atom_angstrom": {"within 5 Å": 0.05, "beyond": 0.02}, "included_correction_for_periodic_images_eV": 0.0, "near_atoms_angstrom": {"Ge263": [0.0, 0.0, 0.0], "O108": [-1.12, -1.41, 0.64], "As94": [1.33, -1.28, -1.78], "As93": [-1.32, 1.65, -1.75], "Al241": [-0.97, -1.44, 2.48], "O182": [-0.41, 0.19, 3.19], "O231": [2.48, -0.4, 2.52], "O256": [0.59, -2.42, 2.82], "O167": [-2.7, -0.71, 2.59], "In101": [-2.92, -2.52, -0.04], "Al147": [1.32, 0.38, 3.65], "In97": [3.24, -2.39, -0.3], "O111": [3.56, 1.72, 1.46], "O109": [2.65, -2.87, 1.63], "Ga86": [-0.01, -2.6, -3.41], "In81": [2.91, 0.32, -3.19], "Al130": [-2.29, 0.78, 3.6]}}], "charges_tried_and_not_held_with_the_passivant": {"HSE06": {"+1": "a hole lay in the stack's own filled states, wholly or in part"}, "r²SCAN": {"+2": "a hole lay in the stack's own filled states, wholly or in part", "+1": "a hole lay in the stack's own filled states, wholly or in part", "−1": "an electron lay in the stack's own empty states, wholly or in part", "−2": "the charge or a change of bonds went elsewhere in the stack"}}, "run_times": ["r²SCAN relaxation in our DFT code, 13 runs (261 to 262 atoms): 158 to 2,051 s each on 16 vCPUs (AMD EPYC, Intel Xeon, Intel Xeon 6975P-C).", "search of the defect's forms with the learned potential PET-MAD, 2 runs (261 atoms): 158 to 201 s each on 16 vCPUs (AMD EPYC).", "r²SCAN single point with a search for lower states in our DFT code, 5 runs (261 to 262 atoms): 114 to 268 s each on 32 vCPUs (AMD EPYC).", "r²SCAN rough single points on the proposed forms in our DFT code, 3 runs (261 atoms): 97 to 348 s each on 16 vCPUs (AMD EPYC, AMD EPYC 9755, Intel Xeon Platinum 8375C).", "HSE06 relaxation in our DFT code, 5 runs (261 to 262 atoms): 266 to 1,551 s each on 32 vCPUs (AMD EPYC, Intel Xeon).", "HSE06 single point with a search for lower states in our DFT code, 4 runs (261 to 262 atoms): 55 to 105 s each on one H200.", "HSE06 relaxation in our DFT code (261 atoms): 43 s on one H200.", "HISS single point with a search for lower states in our DFT code, 3 runs (261 atoms): 72 to 185 s each on one H200.", "HISS single point with a search for lower states in our DFT code, 2 runs (261 to 262 atoms): 71 to 74 s each on one H100.", "TASK single point with a search for lower states in our DFT code, 4 runs (261 to 262 atoms): 114 to 194 s each on 32 vCPUs (AMD EPYC).", "HSE06 relaxation in our DFT code (261 atoms): 21 s on one H100.", "HSE06 single point with a search for lower states in our DFT code (261 atoms): 68 s on one H100."]}